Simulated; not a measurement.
{"formula": "AgCd2GaSe4", "space_group": "I-42m", "property": "point defect", "of": {"defect": "Cd on Ga's site"}, "method": {"name": "r²SCAN+rVV10 supercell at one k-point, searched from several starting structures in PBEsol, corrected for its size, and set against HSE06's band edges", "program": "VASP 6.6.1, with our DFT code for the band edges and the permittivity, and pydefect 0.10.1 for the correction", "known_error": "This sort of defect wasn't checked systematically, but donors' levels deeper than 0.1 eV were 0.4 eV from measured ones on average, and anion vacancies' 0.6 eV; formation energies were 0.5 eV off for Schottky and Frenkel pairs, nearly all in halides, and a like calculation of neutral oxygen vacancies was 0.8 eV off."}, "notes": ["Charges from +1 to −1 were calculated, in a supercell of 48 atoms whose images lie 11.2 Å apart. There, at one mean-value k-point, away from Γ, VASP relaxed nine defect structures with PBEsol, and then, with r²SCAN+rVV10, the best at each charge that the defect held. A relaxation stops, often at its first step in the second functional, once it is predicted to gain under 4 meV more in the first or 8 meV in the second, and that gain is counted. One that runs out of steps may have up to 50 meV left. The size correction (after Kumagai and Oba) uses a static permittivity of 10.1 to 10.2 by axis.", "The remaining notes are on the crystal's structure and ground state.", "r²SCAN+rVV10 puts Cu's and Ag's filled d levels too high, so such a compound's gap is typically 0.6 to 1.1 eV too narrow, and can close."], "caution": "Some of these results are doubtful; see the notes after them.", "values": {"host_band_gap_eV": 1.44, "stable_charges": [0, -1], "transition_levels": [{"charges": "0/-1", "above_valence_band_eV": 0.1, "below_conduction_band_eV": 1.35, "kind": "probably a shallow acceptor"}], "formation_energy_with_fermi_level_at_valence_band_top_eV": {"0": 1.28, "-1": 1.37}, "formation_energy_with_fermi_level_in_mid_gap_eV": 0.65, "growth_for_these_energies": {"favours_the_defect": "most", "chemical_potentials_from_elements_at_0_K_eV": {"Cd": -1.4, "Ga": -1.8}, "in_equilibrium_with": ["solid CdSe from the Materials Project", "solid AgGaSe₂ from the Materials Project", "solid AgSe₂ (structure by analogy)", "solid Ag₉GaSe₆ from the Materials Project"]}, "opposite_growth": {"chemical_potentials_from_elements_at_0_K_eV": {"Cd": -1.01, "Ga": -1.18}, "in_equilibrium_with": ["elemental Ag", "solid CdSe from the Materials Project", "solid AgGaSe₂ from the Materials Project", "solid CdGa₂Se₄ from the Materials Project"], "adds_to_formation_energy_eV": 0.23}, "unpaired_electrons": {"0": 1, "-1": 0}}, "structure": {"cell": {"a": 6.053, "c": 11.533}, "sites": [["Ag", "2a", 0, 0, 0], ["Cd", "4d", 0, 0.5, 0.25], ["Ga", "2b", 0, 0, 0.5], ["Se", "8i", 0.2334, 0.2334, 0.383]], "relaxed_in": "r²SCAN+rVV10", "starting_structure": "a calculated one from the Alexandria database"}, "ground_state": {"method": "r²SCAN+rVV10", "program": "our DFT code", "energy_above_hull_meV_per_atom": 2, "magnetic_order": "none"}, "notes_on_the_results": {"notes": ["Aligned by the mean electrostatic potential, HSE06's valence-band top lies 0.33 eV below r²SCAN+rVV10's, and its conduction-band bottom 0.26 eV above r²SCAN+rVV10's, whose gap is 0.85 eV with the supercell's settings. Unless it is said below, a deep level stays put while those edges move, so its depth changes by that edge's shift.", "At a charge of 0 the hole has a wide orbital made of the band's own states, so that hole's energy is counted from the valence-band top, and moves with it from r²SCAN to HSE06.", "At a charge of −1, it has 4 Se at 2.62 Å, where Ga had 4 Se at 2.41 Å. At a charge of 0, with one unpaired electron, it has 4 Se at 2.62 Å, where Ga had 4 Se at 2.41 Å.", "These energies put the crystal 2 meV per atom above its competing phases of other formulas, which is within the functional's error, so it is taken as level with them, which narrows the chemical potentials' range or fixes them.", "With the Fermi level at the valence-band top, the formation energy is 1.44 eV at a charge of +1. By these runs that charge is never stable, and in a larger cell the defect may not keep it.", "With the Fermi level less than 0.07 eV below the conduction-band bottom its energy is below zero, so it would form until it had pushed the Fermi level back.", "The level (0/−1) is probably shallow, since nearly all of its depth is the correction for the cell's size. Only the nearest neighbours are listed, so longer bonds may be left out."]}, "run_times": {"this_property": ["Our DFT code, r²SCAN single point, 2 runs (8 atoms): 9 s (75 k-points) and 14 s (200 k-points) on 4 vCPUs (AMD EPYC).", "Our DFT code, r²SCAN single point with band energies, 3 runs (8 atoms, 5×5×5 k-mesh): from 10 s (bands at 3 k-points) to 25 s (bands at 70 k-points) on 4 vCPUs (AMD EPYC), summing to 47 s.", "Our DFT code, HSE06 single point with band energies (8 atoms, 75 k-points, bands at 1 k-point): 47 s on 16 vCPUs (AMD EPYC).", "Our DFT code, r²SCAN DFPT Γ-point phonons, permittivity and Born charges with their ground state (8 atoms, 5×5×5 k-mesh, further k-points of its own for the field's response): 67 s on 16 vCPUs (AMD EPYC).", "pydefect, finite-size charge corrections, 9 runs: 2 to 3 s each on 4 vCPUs (AMD EPYC), summing to 21 s.", "Its runs, timed or not, include those on the perfect crystal, and any on an element, but not those behind its hull of competing phases."]}}